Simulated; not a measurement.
{"formula": "C8H23Cl2N3V", "space_group": "Cc", "property": "orbital make-up of the electronic states", "method": {"name": "r²SCAN+rVV10, with Löwdin's projections of the states", "program": "our DFT code", "known_error": "In our tests on 61 crystals, our DFT code and VASP agreed within 0.05 eV on a centre and 1 point on a share nine times in ten, but another choice of orbitals often changes a share by 10 to 60% of itself, and typically moves a centre by 0.1 eV, or by 0.3 for an early metal's d and 0.7 for a metal's p."}, "notes": ["Our DFT code projects the states on free atoms' orbitals, made orthogonal by Löwdin's method, and our own script averages over energy, so counts and shares are approximate.", "A shell's centre is the mean energy of the middle 80% of its filled states, over all its element's atoms, and its marks are the means around their 10% and 90% points. Its count includes its share of the bonds, so a formally empty shell has one too.", "What a shell has below the lowest energy that is counted, as in the 2s bands of N, O and F, is left out, so its count can be short.", "Energies are from the valence-band top, and states are counted down to −12 eV. A shell may have gaps between its marks, so its centre is a mean and needn't be a level. Weight in a distant band can pull a mark far out, and the centre too.", "The shares of the highest filled and the lowest empty state are means over any states that are degenerate with them. Those within 0.3 eV can differ, since a flatter band nearby can outweigh that state.", "The rest of the states lies in shells that aren't named, such as most elements' outer s, or in no orbital, as between the atoms. Most metals' empty p shells aren't projected on, so their neighbours' counts and shares take in part of that weight.", "The remaining notes are on the crystal's structure and ground state.", "Without a U, the gap in r²SCAN+rVV10 of a compound with moments on an open d shell can be several times too narrow.", "r²SCAN+rVV10 can choose the wrong magnetic order, or give one to a crystal that really has none."], "caution": "The crystal's structure or ground state is in some doubt; see the notes after the results.", "structure": {"cell": {"a": 16.489, "b": 9.146, "c": 11.818, "beta": 127.44}, "sites": [["N", "4a", 0, 0.0994, 0], ["N", "4a", 0.1127, 0.1493, 0.489], ["N", "4a", 0.2415, 0.0653, 0.9745], ["H", "4a", -0.004, 0.4639, 0.4601], ["H", "4a", 0.0128, 0.3043, 0.5582], ["H", "4a", 0.0272, 0.0699, 0.1008], ["H", "4a", 0.0196, 0.2995, 0.2488], ["H", "4a", 0.0649, 0.3087, 0.0701], ["H", "4a", 0.075, 0.472, 0.327], ["H", "4a", 0.1528, 0.3238, 0.3471], ["H", "4a", 0.1865, 0.4966, 0.6006], ["H", "4a", 0.2065, 0.341, 0.7044], ["H", "4a", 0.1928, 0.2798, 0.8973], ["H", "4a", 0.2131, 0.026, 0.8758], ["H", "4a", 0.2631, 0.3501, 0.6165], ["H", "4a", 0.2971, 0.2662, 0.0824], ["H", "4a", 0.3179, 0.2373, 0.9537], ["H", "4a", 0.3202, 0.132, 0.5646], ["H", "4a", 0.3657, 0.0166, 0.1854], ["H", "4a", 0.3452, 0.4255, 0.4185], ["H", "4a", 0.37, 0.4438, 0.2923], ["H", "4a", 0.3938, 0.0092, 0.0619], ["H", "4a", 0.4062, 0.4142, 0.9173], ["H", "4a", 0.4342, 0.2012, 0.5006], ["H", "4a", 0.4369, 0.2012, 0.8691], ["H", "4a", 0.4662, 0.2084, 0.3827], ["V", "4a", 0.1188, 0.0288, 0.9877], ["C", "4a", 0.0055, 0.3455, 0.4656], ["C", "4a", 0.0863, 0.3536, 0.3414], ["C", "4a", 0.1002, 0.3053, 0.4764], ["C", "4a", 0.1951, 0.3777, 0.6079], ["C", "4a", 0.2635, 0.2221, 0.9768], ["C", "4a", 0.3365, 0.0151, 0.578], ["C", "4a", 0.3989, 0.4683, 0.401], ["C", "4a", 0.491, 0.2402, 0.4883], ["Cl", "4a", 0.0146, 0.1041, 0.7487], ["Cl", "4a", 0.2288, 0.1188, 0.2227]], "relaxed_in": "r²SCAN+rVV10", "starting_structure": "a measured one from the Crystallography Open Database"}, "values": {"filled_shells": {"N 2p": {"electrons_per_atom": 3.5, "centre_eV": -5.14, "lower_mark_eV": -8.6, "upper_mark_eV": -1.9}, "H 1s": {"electrons_per_atom": 0.6, "centre_eV": -5.84, "lower_mark_eV": -8.3, "upper_mark_eV": -4.0}, "V 3d": {"electrons_per_atom": 3.4, "centre_eV": -2.41, "lower_mark_eV": -5.8, "upper_mark_eV": 0.0}, "C 2p": {"electrons_per_atom": 3.0, "centre_eV": -6.03, "lower_mark_eV": -8.2, "upper_mark_eV": -4.1}, "Cl 3p": {"electrons_per_atom": 5.6, "centre_eV": -3.19, "lower_mark_eV": -4.2, "upper_mark_eV": -2.4}}, "shares_within_0.3_eV_of_the_valence_band_top_percent": {"V 3d": 85, "Cl 3p": 12, "H 1s": 1, "C 2p": 1, "the rest": 1}, "shares_within_0.3_eV_of_the_conduction_band_bottom_percent": {"V 3d": 59, "Cl 3p": 8, "N 2p": 6, "C 2p": 4, "H 1s": 3, "the rest": 21}, "shares_of_the_highest_filled_state_percent": {"V 3d": 84, "Cl 3p": 13, "H 1s": 1, "C 2p": 1, "N 2p": 1, "the rest": 1}, "shares_of_the_lowest_empty_state_percent": {"V 3d": 59, "Cl 3p": 7, "N 2p": 6, "C 2p": 4, "H 1s": 4, "the rest": 20}, "other_spins_edge_below_the_valence_band_top_eV": 1.73, "other_spins_edge_above_the_conduction_band_bottom_eV": 0.52, "top_and_bottom_have_opposite_spins": false}, "ground_state": {"method": "r²SCAN+rVV10", "program": "our DFT code", "energy_above_hull_meV_per_atom": 114, "magnetic_order": "ferromagnetic", "kind_of_order_is_decided_in_this_method": false}, "notes_on_the_results": {"notes": ["The remaining notes are on the crystal's structure and ground state.", "Its volume ends 7% smaller than in the measured structure from which it began. The calculation leaves out thermal and zero-point expansion.", "The magnetic order is undecided, since the lowest states are too close to rank with confidence."]}, "run_times": {"this_property": ["Our DFT code, r²SCAN+rVV10 single point with density of states (74 atoms, 4×4×4 k-mesh, 8×8×8 k-mesh for the density of states, spin-polarised): 12 min on 16 vCPUs (AMD EPYC)."]}}